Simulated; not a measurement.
{"formula": "Mn3Cr3Nb2O16", "space_group": "P1", "property": "effective masses", "method": {"name": "r²SCAN+U without spin–orbit coupling or phonons, as the bare bands' conductivity masses, averaged over each edge's carriers at 300 K", "program": "The DFT code and BoltzTraP2 26.3.1"}, "notes": ["A carrier's mass is the harmonic mean over directions.", "The distance to the next band is the least at one k-point, among the states within 0.1 eV of the edge.", "A density-of-states mass is that of one band with both spins which would hold as many carriers.", "The moments are held in their order, which a real crystal may have lost at 300 K. Another order, even of nearly the same energy, can halve or double a heavy mass.", "Values are capped at 50 mₑ. A heavier mass is only rough, and the interpolation's noise can make it far too light.", "These masses can depend strongly on the U, and with the same U two codes differed by a quarter in one of our tests. Real carriers in such a crystal may hop as small polarons, which are left out.", "Coordinates of k are in the reciprocal axes of the conventional cell.", "The remaining notes are on the crystal's structure and ground state.", "In our tests on oxides, the gap in r²SCAN with a U missed measured ones by 0.5 eV on average, and was about as often too wide as too narrow.", "r²SCAN+U can choose the wrong magnetic order, or give one to a crystal that really has none."], "caution": "Some of these results are doubtful; see the notes after them.", "values": {"electron_mass_mₑ": 6.3, "electron_masses_by_direction_mₑ": {"along b": 2.6, "at 2° from the normal to the bc plane": 10, "along c": "over 50"}, "electron_density_of_states_mass_mₑ": 4.5, "effective_density_of_conduction_states_at_300_K_per_cm3": 2.4e+20, "conduction_bottom_at": "zone-boundary point k = (0, 0, 0.5)", "distance_to_the_next_conduction_band_of_its_spin_eV": 0.84, "distance_to_the_conduction_bottom_of_the_other_spin_eV": 1.52, "hole_mass_mₑ": 6.4, "hole_masses_by_direction_mₑ": {"at 10° from the normal to the bc plane": 4.5, "at 17° from b": 7.5, "at 20° from c": 8.8}, "hole_density_of_states_mass_mₑ": 4.0, "effective_density_of_valence_states_at_300_K_per_cm3": 2e+20, "valence_top_at": "zone-boundary point k = (0.5, 0, 0)", "distance_to_the_next_valence_band_of_its_spin_eV": 0.04, "distance_to_the_valence_top_of_the_other_spin_eV": 1.33}, "structure": {"cell": {"a": 5.791, "b": 5.774, "c": 9.173, "alpha": 89.83, "beta": 90.99, "gamma": 119.5}, "sites": [["Mn", "1a", 0, 0, 0], ["Mn", "1a", 0.0011, 0.4933, 0.9998], ["Mn", "1a", 0.1837, 0.8312, 0.4951], ["Cr", "1a", 0.4953, 0.4942, 0.9982], ["Cr", "1a", 0.676, 0.3255, 0.4956], ["Cr", "1a", 0.6833, 0.8435, 0.5092], ["Nb", "1a", 0.182, 0.3342, 0.2823], ["Nb", "1a", 0.4927, 0.9958, 0.7838], ["O", "1a", 0.0112, 0.4986, 0.3837], ["O", "1a", 0.1524, 0.3219, 0.8935], ["O", "1a", 0.1624, 0.8272, 0.8857], ["O", "1a", 0.303, 0.6197, 0.119], ["O", "1a", 0.304, 0.1741, 0.1194], ["O", "1a", 0.3566, 0.1348, 0.6156], ["O", "1a", 0.3592, 0.7032, 0.6197], ["O", "1a", 0.5039, 0.9817, 0.3926], ["O", "1a", 0.5085, 0.5012, 0.382], ["O", "1a", 0.6691, 0.3292, 0.8821], ["O", "1a", 0.6679, 0.8335, 0.8842], ["O", "1a", 0.7968, 0.1345, 0.6252], ["O", "1a", 0.8492, 0.6714, 0.5889], ["O", "1a", 0.8427, 0.6673, 0.0962], ["O", "1a", 0.8725, 0.183, 0.1153], ["O", "1a", 1.0132, 0.0032, 0.3867]], "relaxed_in": "r²SCAN+U (U = 1.7 eV on Mn and 1 eV on Cr)", "starting_structure": "a calculated one from the Materials Project"}, "ground_state": {"method": "r²SCAN+U", "program": "dft", "energy_above_hull_meV_per_atom": 82, "magnetic_order": "ferromagnetic"}, "notes_on_the_results": {"notes": ["Electrons, whose edge lies at the zone-boundary point k = (0, 0, 0.5): 2.63 mₑ along b, 10.2 at 2° from the normal to the bc plane and 1200 along c, with a harmonic mean of 6.26. Their density-of-states mass, that of one band with both spins which would hold as many carriers as all their valleys do, is 4.49 mₑ. At the edge's own wavevector, the next band of its spin lies 1.11 eV higher. Among the states within 0.1 eV of the edge, that vertical distance falls to about 0.84 eV. The other spin's edge lies about 1.52 eV higher.", "The gap of these bands, 0.46 eV, is well under HSE06's, 1.87, but HSE06 can overstate the gaps of such compounds, so either may be the nearer.", "The real crystal may be a metal, without these band edges."], "on_the_method": {"known_error": "We have no test on magnets or on bands as narrow as its electrons' and holes', whose masses depend strongly on the functional and the U, and whose real carriers often hop as small polarons."}}, "run_times": {"this_property": ["r²SCAN+U single point with band energies, 5 runs (24 atoms, 168 k-points, spin-polarised): from 66 s (bands at 21 k-points) to 4.2 min (bands at 296 k-points) on 16 vCPUs, summing to 15 min.", "BoltzTraP2, band interpolation and Boltzmann transport (24 atoms, 7 bands, 376 irreducible k-points): 10 s on 4 vCPUs (AMD EPYC).", "Together these used 3.9 vCPU-hours."]}}